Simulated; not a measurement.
{"property": "capture of carriers at a defect's level", "host": "α-quartz SiO₂", "formula": "SiO2", "space_group": "P3_221", "defect": "Al on a site of Si next to N on a site of O", "symbol": "Al_Si–N_O", "level": "(0/-1)", "series": ["Capture at the levels of Al_Si–N_O in α-quartz SiO₂", "Capture at the (0/-1) level of Al_Si in α-quartz SiO₂, alone and with a neighbouring defect", "Capture at the (0/-1) level of N_O in α-quartz SiO₂, alone and with a neighbouring defect"], "method": "Every value is calculated by DFT, and not measured, in our plane-wave PAW DFT code. Each is under its method's name: the screened hybrid HSE06; DD-r²SCAN, which is r²SCAN with a share of 1/ε∞ = 0.417 of unscreened exact exchange; the middle-range hybrid HISS; or plain r²SCAN, whose gap is too narrow. The cell has 144 sites, on r²SCAN's lattice, with one mean-value k-point and smooth cutoffs centred on 510 eV (HSE06 and HISS) and 540 eV (DD-r²SCAN and r²SCAN). Each charge's start came from a search of many sites, shapes and spins in r²SCAN and HSE06, on an earlier build. HSE06 relaxed those starts. To find two states that a downhill path joins, one charge's structure is then given the other charge and relaxed. Each method relaxed both states at those spins, and followed each along the line through the minima, with closed shells kept unpolarised. Lower electronic states were searched for at both minima's structures, and not at the other points. The points take a looser SCF tolerance than the default, which moved a test's energy by under 0.2 meV. Where the carrier leaves its orbital on the defect, the difference of the two curves is extended as a straight line. Levels have Kumagai and Oba's correction (Phys. Rev. B 89, 195205), and count from that method's own band edges. The ions beyond the cell are added, as a second vibration that a point charge displaces, to the relaxation energies, Huang–Rhys factors, light, barriers and cross-sections. Cross-sections follow Alkauskas, Yan and Van de Walle (Phys. Rev. B 90, 075202), on each method's anharmonic curves. All take HSE06's electron–phonon coupling with the bands within 26 meV of the edge, uncorrected for the cell's charge, and a point charge's Sommerfeld factor at HSE06's harmonic mean mass. That analysis is by our own code. There is no spin–orbit coupling, dispersion term, vibrational entropy or narrowing of the gap by vibrations.", "lab_check": {"result": "This kind missed most of the marks that were set before it was compared with measurements. Only its levels passed. The figures are HSE06's, mostly for Si, Ge and GaN, and no gate oxide or silicon nitride was checked.", "levels": "Passed in HSE06 and DD-r²SCAN, and missed in the other two. 55 of 57 were found, and missed by 0.13 eV on average (10% of the gap), and by up to 0.67. DD-r²SCAN's missed by 0.13, HISS's by 0.18 and r²SCAN's by 0.28. Differences within a host missed by 0.14 eV, which is 90% of their mean size, though those over 0.2 eV had the right sign in 93% of pairs. The only three in oxides (Ga₂O₃ and ZnO) were all about 0.4 eV too shallow (34 to 71% of their depth). HSE06's gaps of GaN and AlN are 8% too narrow, and the other hybrids' 5 to 16% too wide. Oxides' gaps may be further off.", "relaxation_energies": "Missed. 20 were too large by 0.17 eV on average (53% of the measured mean), as an offset and not a factor, and the other hybrids' were larger still. In GaN about 0.07 eV of that comes from how the measured ones are defined. Changes within a host were good to 28%, and those over 0.1 eV had the right sign in 96% of pairs. Ten phonon energies were 37% too low, largely as they leave out the ions beyond the cell.", "light": "Missed. All 16 energies were too low, by 0.45 eV on average (17%; DD-r²SCAN's missed by 12% and HISS's by 11%) and by up to 1.3 in ZnO, though changes over 0.2 eV within a host all had the right sign. Ten widths in GaN were within 11% on average, but their order was unreliable.", "cross_sections": "Missed badly. 30 of 44 got a value. The 16 that release under three times their relaxation energy were off by a median factor of 10, and by up to 10⁵. The other 14 were off by a median factor of about 6,000, and by up to 10¹⁰ or more, nearly all too low, as were all 7 at attractive centres.", "barriers": "Missed. The cross-sections' own had a value for only 11, which missed by 0.02 eV on average, or as much as their size. Of the 16 classical barriers on the curves, 8 were under 0.1 eV, and the rest were 0.12 to 2.3 eV. So a high barrier or a small cross-section here doesn't show that the real capture is slow."}, "known_error": "A random sample, of 69 levels of 25 defects, was repeated in HSE06 in a cell about twice as large, at one k-point. In gaps over 2 eV the levels moved by 0.3% of the gap on average, the relaxation energies by 1.5% of their mean and the barriers by 5% of theirs. In narrower gaps those were 1.3%, 7% and 27%, the last mostly in a few cases. Cross-sections typically moved under twofold, but at worst by over 10⁵ (in Ge). By the later, fuller set of those repeats, about one in nine distances between the minima, and one in seven Huang–Rhys factors, moved by 10% or more. Searching 26 crossings in all coordinates changed their barriers by about 20% of their mean, and lowered 5 by over 0.1 eV. In a small cell, VASP's HSE06 repeated 172 sums of the two relaxation energies to 0.3% of their mean in the wider gaps, and to 0.5% in the narrower. In one more it ended in another electronic state, and was 55% higher. A barrier that rests on an extended curve is rough. Searching 61 defects again, with three times the random moves, found a lower state at 7 of their 183 stable charges (4%).", "definitions": "Q is the mass-weighted distance along the straight line from the higher charge's minimum (x = 0) to the lower's (x = 1). A charge's relaxation energy is its energy at the other's structure above its own minimum. Its phonon energy is from the cell's curvature along Q about that minimum, and its Huang–Rhys factor counts the phonons in its relaxation. A barrier on the curves is the least classical energy at which the two states meet, with the carrier at its band's edge. Tunnelling or a crossing off the line can make a real activation energy far lower, and a repulsive centre's field adds to it. Marcus's is (released − λ)²/4λ, for the mean relaxation energy λ, where the two are within twofold. A capture is inverted if it releases more than the final charge's relaxation energy. Light's energies are vertical ones, between the level and that band's edge. They're given where they lie in the gap and both charges keep the carrier on the defect, and don't show that it glows. A width is at half height, for a Gaussian. It takes one vibration along the line for all those in the cell, and so is narrower than they would give wherever soft and stiff ones both take part. A cross-section is for direct capture by many phonons alone, into one final structure, and is the coefficient over √(3kT/m), with the density-of-states mass. It leaves out capture through excited or hydrogen-like states, other vibrations, Auger capture and light, so a real one can be far larger. The carrier is taken to be in its band, though many oxides trap holes by themselves. A host's atom between the sites, with an empty site beside it, has sometimes just swung aside by about 1 Å, with its bonds whole. A small v is a vacancy.", "notes_with_values_in_HSE06_unless_they_name_another_method": ["Some of these results are doubtful; see the notes after them."], "band_gap_eV": {"HSE06": 7.82, "DD-r²SCAN": 10.58, "HISS": 8.97, "r²SCAN": 6.61}, "level_above_valence_band_eV": {"HSE06": 3.1, "DD-r²SCAN": 4.94, "HISS": 3.84, "r²SCAN": 2.24}, "distance_between_the_minima_u½Å": {"HSE06": 2.58, "DD-r²SCAN": 2.5, "HISS": 2.55, "r²SCAN": 2.49}, "longest_move_of_an_atom_Å": {"HSE06": 0.34, "DD-r²SCAN": 0.31, "HISS": 0.32, "r²SCAN": 0.33}, "part_of_each_relaxation_energy_from_ions_beyond_the_cell_eV": 0.33, "states": [{"charge": 0, "net_spin_μB": 2, "structure_in_HSE06": "One N lies on a 2-fold site of O, with 1 Si at 1.77 Å and 1 Al at 1.94 Å. One Al lies 0.36 Å from a 4-fold site of Si, with 3 O at 1.69 to 1.70 Å and 1 N at 1.94 Å. Those two atoms are 1.94 Å apart.", "relaxation_energy_eV": {"HSE06": 1.44, "DD-r²SCAN": 1.59, "HISS": 1.57, "r²SCAN": 1.25}, "phonon_energy_meV": {"HSE06": 38, "DD-r²SCAN": 40, "HISS": 40, "r²SCAN": 36}, "Huang_Rhys_factor": {"HSE06": 32.0, "DD-r²SCAN": 34.0, "HISS": 34.0, "r²SCAN": 28.0}}, {"charge": -1, "net_spin_μB": 1, "structure_in_HSE06": "One N lies on a 2-fold site of O, with 1 Si at 1.67 Å and 1 Al at 1.83 Å. One Al lies on a 4-fold site of Si, with 3 O at 1.73 Å and 1 N at 1.83 Å. Those two atoms are 1.83 Å apart.", "relaxation_energy_eV": {"HSE06": 1.6, "DD-r²SCAN": 1.68, "HISS": 1.68, "r²SCAN": 1.47}, "phonon_energy_meV": {"HSE06": 41, "DD-r²SCAN": 44, "HISS": 43, "r²SCAN": 40}, "Huang_Rhys_factor": {"HSE06": 34.0, "DD-r²SCAN": 34.0, "HISS": 34.0, "r²SCAN": 31.0}}], "electron_capture": {"reaction": "Al_Si–N_O(0) + e⁻ → Al_Si–N_O(-1)", "centre": "neutral", "energy_released_eV": {"HSE06": 4.72, "DD-r²SCAN": 5.64, "HISS": 5.14, "r²SCAN": 4.37}, "barrier_rests_on_an_extended_curve_in": "HSE06, DD-r²SCAN, HISS and r²SCAN", "Marcus's_barrier_eV": {"HSE06": 1.69, "DD-r²SCAN": 2.46, "HISS": 1.89, "r²SCAN": 1.66}, "emitted_light_eV": {"HSE06": 3.12, "DD-r²SCAN": 3.96, "HISS": 3.45, "r²SCAN": 2.89}, "its_width_at_0_K_eV": {"HSE06": 0.71, "DD-r²SCAN": 0.73, "HISS": 0.73, "r²SCAN": 0.7}, "absorbed_light_that_frees_the_carrier_eV": {"HSE06": 6.16, "DD-r²SCAN": 7.23, "HISS": 6.71, "r²SCAN": 5.61}, "direct_multiphonon_cross_section_at_300_K_cm²": {"HSE06": "under 1e-24", "DD-r²SCAN": "under 1e-24", "HISS": "under 1e-24", "r²SCAN": "under 1e-24"}, "in_HSE06": {"coupling_eV_per_u½Å": 0.038, "coupling_taken_at": "Al_Si–N_O(-1)", "Sommerfeld_factor_at_300_K": 1.0}}, "hole_capture": {"reaction": "Al_Si–N_O(-1) + h⁺ → Al_Si–N_O(0)", "centre": "attractive", "energy_released_eV": {"HSE06": 3.1, "DD-r²SCAN": 4.94, "HISS": 3.84, "r²SCAN": 2.24}, "barrier_rests_on_an_extended_curve_in": "HSE06, DD-r²SCAN and HISS", "Marcus's_barrier_eV": {"HSE06": 0.41, "DD-r²SCAN": 1.67, "HISS": 0.75, "r²SCAN": 0.14}, "emitted_light_eV": {"HSE06": 1.66, "DD-r²SCAN": 3.35, "HISS": 2.27, "r²SCAN": 0.99}, "its_width_at_0_K_eV": {"HSE06": 0.65, "DD-r²SCAN": 0.71, "HISS": 0.7, "r²SCAN": 0.6}, "absorbed_light_that_frees_the_carrier_eV": {"HSE06": 4.7, "DD-r²SCAN": 6.62, "HISS": 5.52, "r²SCAN": 3.71}, "doubts_on_the_cross_section": "An attractive centre often captures much faster through its hydrogen-like states.", "direct_multiphonon_cross_section_at_300_K_cm²": {"HSE06": 6.1e-18, "DD-r²SCAN": "under 1e-24", "HISS": 1.4e-20, "r²SCAN": 1.9e-15}, "in_HSE06": {"coupling_eV_per_u½Å": 0.013, "coupling_taken_at": "Al_Si–N_O(0)", "Sommerfeld_factor_at_300_K": 63.0, "coefficient_at_300_K_cm³_per_s": 3.5e-11, "cross_section_cm²": {"150 K": 4.5e-18, "450 K": 1.4e-17}, "its_activation_energy_near_300_K_eV": 0.04}}, "agreement_between_methods": {"the_level_lies": {"in the gap's lower half": "HSE06, DD-r²SCAN, HISS and r²SCAN"}, "the_lower_barrier_on_the_curves_is": {"the hole's": "HSE06, HISS and r²SCAN", "the electron's": "DD-r²SCAN"}, "the_electron's_capture_is": {"inverted": "HSE06, DD-r²SCAN, HISS and r²SCAN"}, "the_hole's_capture_is": {"inverted": "HSE06, DD-r²SCAN, HISS and r²SCAN"}, "range_of_λ_among_the_hybrids_as_percent_of_its_mean": 7}, "atoms_in_HSE06": {"orbital_that_takes_the_carrier": "By Löwdin's projections at x = 0.5 and one k-point, which can make like atoms differ, it has 82% on N1 (mostly p) and 5% on O3 (mostly p), and 0% on the half of the atoms that is furthest from the defect.", "bonds_and_near_distances_that_change_most_Å_from_0_to_-1": ["N1–Al1 1.938 → 1.832", "Si1–N1 1.770 → 1.675", "O1–Al1 1.688 → 1.729", "Si1–O5 1.591 → 1.629", "O4–Si1 1.592 → 1.630", "O2–Al1 1.698 → 1.732"], "columns": "atom | place at x = 0, in Å from the defect's middle | move to x = 1, in Å | moments at x = 0 and 1, in μB | Bader charges likewise", "nearest_atoms": ["N1 | -0.65 -0.28 0.66 | 0.14 -0.21 0.22 | 1.62 0.78 | -0.90 -1.62", "Al1 | 0.65 0.28 -0.66 | -0.16 -0.07 0.17 | 0.06 0.05 | 2.58 2.57", "O2 | 0.51 -1.00 -1.77 | -0.04 0.03 0.01 | 0.02 0.01 | -1.67 -1.67", "Si1 | -2.23 -0.10 1.44 | 0.16 -0.07 -0.07 | 0.10 0.08 | 3.31 3.29", "O5 | -2.03 1.00 2.56 | 0.00 -0.04 -0.03 | 0.04 0.03 | -1.66 -1.67"]}, "curves_in_HSE06": {"columns": "x | Q in u½Å | the cell's energy in eV above its own minimum, of Al_Si–N_O(0) | of Al_Si–N_O(-1). Brackets mark a point that the curve leaves out, as one charge's electrons are changing their state there or before it, and a dash one that wasn't obtained.", "points": ["-1.52 | -3.93 | 2.596 | –", "-1.11 | -2.87 | 1.397 | –", "-0.73 | -1.88 | 0.599 | –", "-0.35 | -0.91 | 0.141 | (2.227)", "0.00 | 0.00 | 0.000 | 1.264", "0.25 | 0.65 | 0.071 | 0.720", "0.50 | 1.29 | 0.282 | 0.323", "0.75 | 1.94 | 0.629 | 0.081", "1.00 | 2.58 | 1.106 | 0.000", "1.33 | 3.43 | 1.909 | 0.142", "1.67 | 4.32 | (2.890) | 0.602", "2.02 | 5.23 | – | 1.402", "2.39 | 6.17 | – | 2.605"]}, "host_crystal": {"primitive_cell_Å": ["4.9192 0.0000 0.0000", "-2.4596 4.2602 0.0000", "0.0000 0.0000 5.4160"], "supercell_matrix": [[-2, 1, 0], [-2, -3, 0], [2, 1, 2]], "nearest_image_Å": 13, "means_over_directions_in_r²SCAN": {"optical_permittivity": 2.4, "static_permittivity": 4.5, "mean_longitudinal_optical_phonon_meV": 124}, "masses_of_one_band_and_valley_in_HSE06": {"electron": {"density_of_states": 0.49, "harmonic_mean": 0.49}, "hole": {"density_of_states": 4.2, "harmonic_mean": 3.0}}}, "notes_on_the_results": {"notes_with_values_in_HSE06_unless_they_name_another_method": ["In the search for starts this pair at -1 lay above its separated parts at every Fermi level, so there it isn't bound, and would last only while they can't move.", "A level that involves a strongly relaxed state can depend on the cell. "]}, "run_times": ["HSE06 relaxation and search for lower electronic states in our DFT code, 3 runs (144 atoms): 20 to 30 s each on one H100.", "HSE06 in our DFT code: both charges' relaxations, the points of both curves, and the searches for lower electronic states (144 atoms): 180 s on one H100.", "HSE06 relaxation of the perfect supercell, and band edges in the primitive cell, in our DFT code (144 atoms): 15 s on one H200.", "HSE06 electron–phonon couplings with the band edges in our DFT code (144 atoms): 145 s on one H100.", "DD-r²SCAN in our DFT code: both charges' relaxations, the points of both curves, and the searches for lower electronic states (144 atoms): 257 s on one H100.", "DD-r²SCAN relaxation of the perfect supercell, and band edges in the primitive cell, in our DFT code (144 atoms): 14 s on one H200.", "HISS in our DFT code: both charges' relaxations, the points of both curves, and the searches for lower electronic states (144 atoms): 237 s on one H100.", "HISS relaxation of the perfect supercell, and band edges in the primitive cell, in our DFT code (144 atoms): 24 s on one H200.", "r²SCAN in our DFT code: both charges' relaxations, the points of both curves, and the searches for lower electronic states (144 atoms): 679 s on 32 vCPUs (Intel Xeon 6975P-C).", "r²SCAN relaxation of the perfect supercell, and band edges in the primitive cell, in our DFT code (144 atoms): 10 s on 32 vCPUs (AMD EPYC)."]}